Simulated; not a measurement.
{"formula": "Ba3SrCl4F4", "space_group": "P4mm", "property": "orbital make-up of the electronic states", "method": {"name": "r²SCAN, with Löwdin's projections of the states", "program": "our DFT code", "known_error": "In our tests on 61 crystals, our DFT code and VASP agreed within 0.05 eV on a centre and 1 point on a share nine times in ten, but another choice of orbitals often changes a share by 10 to 60% of itself, and typically moves a centre by 0.1 eV, or by 0.3 for an early metal's d and 0.7 for a metal's p."}, "notes": ["Our DFT code projects the states on free atoms' orbitals, made orthogonal by Löwdin's method, and our own script averages over energy, so counts and shares are approximate.", "A shell's centre is the mean energy of the middle 80% of its filled states, over all its element's atoms, and its marks are the means around their 10% and 90% points. Its count includes its share of the bonds, so a formally empty shell has one too.", "What a shell has below the lowest energy that is counted, as in the 2s bands of N, O and F, is left out, so its count can be short.", "Energies are from the valence-band top, and states are counted down to −12 eV, or −17 for Ba 5p. A shell may have gaps between its marks, so its centre is a mean and needn't be a level. Weight in a distant band can pull a mark far out, and the centre too.", "The shares of the highest filled and the lowest empty state are means over any states that are degenerate with them. Those within 0.3 eV can differ, since a flatter band nearby can outweigh that state.", "The rest of the states lies in shells that aren't named, such as most elements' outer s, or in no orbital, as between the atoms. Most metals' empty p shells aren't projected on, so their neighbours' counts and shares take in part of that weight.", "The empty d shells of Ba and Sr are projected on for the shares, and not for the counts.", "The d shells of Ba and Sr are wide enough to take in part of the neighbours' states, so their weight in the filled states can be too high.", "These states are calculated without spin–orbit coupling, which would split Ba 5p.", "The remaining notes are on the crystal's structure and ground state.", "The gap of a halide in r²SCAN is typically 25 to 35% too narrow, by our tests."], "structure": {"cell": {"a": 4.339, "c": 14.357}, "sites": [["Ba", "1a", 0, 0, 0], ["Ba", "1a", 0, 0, 0.4868], ["Ba", "1b", 0.5, 0.5, 0.6974], ["Sr", "1b", 0.5, 0.5, 0.1953], ["Cl", "1a", 0, 0, 0.2661], ["Cl", "1a", 0, 0, 0.7737], ["Cl", "1b", 0.5, 0.5, 0.4096], ["Cl", "1b", 0.5, 0.5, 0.925], ["F", "2c", 0.5, 0, 0.1044], ["F", "2c", 0.5, 0, 0.5924]], "relaxed_in": "r²SCAN", "starting_structure": "a calculated one from the Materials Project"}, "values": {"filled_shells": {"Ba 5p": {"electrons_per_atom": 6.0, "centre_eV": -9.69, "lower_mark_eV": -9.9, "upper_mark_eV": -8.8}, "Cl 3p": {"electrons_per_atom": 5.8, "centre_eV": -0.7, "lower_mark_eV": -1.6, "upper_mark_eV": -0.2}, "F 2p": {"electrons_per_atom": 5.8, "centre_eV": -2.23, "lower_mark_eV": -2.7, "upper_mark_eV": -1.6}}, "shares_within_0.3_eV_of_the_valence_band_top_percent": {"Cl 3p": 89, "F 2p": 6, "Ba 5d": 2, "Sr 4d": 1, "the rest": 2}, "shares_within_0.3_eV_of_the_conduction_band_bottom_percent": {"Ba 5d": 79, "Sr 4d": 3, "F 2p": 1, "Cl 3p": 1, "the rest": 17}, "shares_of_the_highest_filled_state_percent": {"Cl 3p": 92, "F 2p": 6, "the rest": 2}, "shares_of_the_lowest_empty_state_percent": {"Ba 5d": 77, "Sr 4d": 5, "the rest": 17}}, "ground_state": {"method": "r²SCAN", "program": "our DFT code", "energy_above_hull_meV_per_atom": 9, "magnetic_order": "none"}, "notes_on_the_results": {"notes": ["The highest energy at which Ba 5p holds most of the states is −9.41 eV, and the next band begins 6.40 eV above that."]}, "run_times": {"this_property": ["Our DFT code, r²SCAN single point with density of states, 2 runs (12 atoms, 108 k-points, 676-point k-mesh for the density of states): 17 to 45 s each on 16 vCPUs.", "Of these, the runs added for the analysis of the shells (methods run: r²SCAN) used 12 vCPU-minutes.", "Of these, the runs added for the analysis of the band edges (methods run: r²SCAN) used 4.5 vCPU-minutes.", "A calculation may also rest on runs that weren't added for it."]}}